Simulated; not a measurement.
{"material": "amorphous Ge₀.₆Si₀.₄O₂ on InGaP₂", "family": "amorphous insulators on silicon, germanium and other cubic channels", "design": {"channel": "InGaP2", "host": "Ge", "guest": "Si", "share": 0.4, "nitrogen": 0}, "what": "one cell of amorphous Ge₀.₆Si₀.₄O₂", "formula": "Ge23O76Si15", "method": "Quenched from the melt with the learned potential PET-MAD, which also gave the vibrations, and relaxed with its cell in r²SCAN (our DFT code). The gap with vibrations is from one snapshot, so its difference from the gap at rest is noisy. A gap is at Γ. It passes over one filled level for every 20 anions, and up to as many empty ones that are spread over fewer than ten atoms. The optical permittivity is from r²SCAN in VASP.", "check_against_measurements": {"summary": "This method failed its check, against internal photoemission from one group on 12 channels and photoemission from seven groups on silicon. Between channels, a change in the insulator's conduction edge over the channel's valence edge was 0.68 eV off (root mean square), where 0.5 was allowed and predicting no change gives 0.70. A change of insulator was 0.69 eV off for electrons, against 0.64, and 0.87 for holes, against 0.92. Without silica, both were about twice as far off as predicting no change. Against internal photoemission, the conduction edges of insulators other than silica lay 0.5 eV too low on silicon, on average, and 0.5 eV too high on germanium. Barriers for holes were 0.7 eV too high on average, and Al₂O₃'s and HfO₂'s on silicon 0.9 to 2.3 eV too high. Nine of the alloy channels weren't compared, SiGe among them. The channel's gap, which the barrier for electrons subtracts, is unchecked, as are the density, the permittivity and the bonds.", "properties": {}}, "caveats": ["By our own rule, a cell is partly crystallised if its cations' strongest Bragg peak is over half a perfect crystal's. Glassy ones have 0.15 to 0.4 of it, and some lie between.", "The hybrid's gaps of these glasses can miss those of real films by about 2 eV either way. Silica's is 9.9 eV against a measured 8.9 (Afanas'ev and Stesmans, 2000)."], "quench_ps": 13.8, "partly_crystallised": false, "density_g_cm3": 3.005, "optical_permittivity_zz": 2.337, "gap_ev": {"r2scan": 4.198, "hse06": 5.393, "dielectric_dependent_pbe0": 8.074, "dielectric_dependent_pbe0_with_vibrations": 7.778}, "cations": {"Ge": {"anions_around": 4.13, "median_bond_angstrom": 1.752}, "Si": {"anions_around": 4.0, "median_bond_angstrom": 1.619}}, "largest_force_left_ev_angstrom": 0.05, "structure_from_learned_potential": {"lattice_angstrom": [[12.215, 0.0, 0.0], [0.0, 12.215, 0.0], [0.0, 0.0, 12.215]], "sites_fractional": [["Si", 0.7728, 0.389, 0.4749], ["Ge", 0.526, 0.9218, 0.3474], ["Ge", 0.9218, 0.2706, 0.7334], ["Ge", 0.3111, 0.6922, 0.1524], ["Si", 0.6084, 0.7409, 0.9824], ["O", 0.3263, 0.4613, 0.4232], ["O", 0.7054, 0.3364, 0.5765], ["O", 0.4847, 0.768, 0.0083], ["Si", 0.75, 0.8871, 0.8505], ["O", 0.8724, 0.5315, 0.2514], ["O", 0.844, 0.491, 0.5204], ["O", 0.0152, 0.5406, 0.9035], ["Ge", 0.1165, 0.0315, 0.0751], ["O", 0.5937, 0.1659, 0.6923], ["O", 0.3879, 0.263, 0.3516], ["O", 0.5852, 0.8474, 0.2401], ["O", 0.3885, 0.5869, 0.0865], ["O", 0.4372, 0.973, 0.9738], ["O", 0.3685, 0.6874, 0.284], ["Ge", 0.9238, 0.6725, 0.2333], ["O", 0.993, 0.683, 0.3628], ["Si", 0.7261, 0.6489, 0.8114], ["Ge", 0.0695, 0.0649, 0.3248], ["Ge", 0.8481, 0.2041, 0.3119], ["O", 0.9913, 0.2792, 0.8578], ["O", 0.1946, 0.5975, 0.1542], ["O", 0.6152, 0.6307, 0.3115], ["O", 0.0174, 0.0713, 0.8258], ["O", 0.0541, 0.1522, 0.028], ["Ge", 0.3969, 0.3413, 0.9549], ["O", 0.1783, 0.1077, 0.6356], ["Si", 0.3899, 0.3806, 0.6928], ["Ge", 0.8527, 0.5223, 0.6592], ["O", 0.0315, 0.9244, 0.0251], ["O", 0.1161, 0.1456, 0.4361], ["O", 0.6705, 0.8541, 0.9522], ["O", 0.6205, 0.9431, 0.4512], ["Si", 0.5834, 0.5188, 0.3668], ["O", 0.0516, 0.8132, 0.5356], ["Si", 0.3862, 0.8514, 0.9912], ["O", 0.816, 0.18, 0.7656], ["Ge", 0.7195, 0.0963, 0.7045], ["O", 0.3163, 0.8272, 0.1056], ["Ge", 0.2496, 0.1735, 0.7374], ["Si", 0.0594, 0.1735, 0.897], ["O", 0.3215, 0.8124, 0.8811], ["O", 0.0233, 0.7724, 0.1824], ["O", 0.9706, 0.1499, 0.2673], ["O", 0.2732, 0.4075, 0.9896], ["Si", 0.9045, 0.5508, 0.9772], ["Ge", 0.5062, 0.1837, 0.3287], ["O", 0.8578, 0.9403, 0.9035], ["O", 0.4309, 0.3822, 0.8211], ["O", 0.3538, 0.0889, 0.7884], ["O", 0.162, 0.6838, 0.7828], ["O", 0.3983, 0.2024, 0.9847], ["Ge", 0.9515, 0.9058, 0.5755], ["O", 0.8344, 0.8923, 0.491], ["O", 0.8051, 0.7556, 0.253], ["O", 0.5691, 0.2514, 0.2166], ["O", 0.2364, 0.0195, 0.9986], ["O", 0.8722, 0.4029, 0.7312], ["O", 0.8105, 0.5883, 0.8937], ["O", 0.1308, 0.8933, 0.8249], ["O", 0.7258, 0.578, 0.6993], ["O", 0.9268, 0.6489, 0.0683], ["O", 0.758, 0.0939, 0.5669], ["O", 0.2837, 0.3021, 0.6845], ["Ge", 0.281, 0.4912, 0.1048], ["Si", 0.367, 0.3894, 0.3218], ["Ge", 0.75, 0.0031, 0.4578], ["O", 0.8507, 0.2968, 0.4211], ["O", 0.929, 0.8887, 0.7124], ["O", 0.7671, 0.0874, 0.3403], ["O", 0.5803, 0.193, 0.4499], ["O", 0.1869, 0.2012, 0.8635], ["O", 0.4151, 0.8565, 0.4093], ["Ge", 0.6689, 0.7317, 0.2246], ["Si", 0.5613, 0.3738, 0.1662], ["Ge", 0.989, 0.9285, 0.8397], ["Si", 0.3317, 0.754, 0.3929], ["O", 0.9718, 0.7629, 0.891], ["O", 0.1572, 0.0448, 0.212], ["O", 0.2943, 0.397, 0.2139], ["O", 0.3408, 0.6674, 0.4954], ["O", 0.8139, 0.2893, 0.2021], ["O", 0.6699, 0.4454, 0.1556], ["O", 0.4922, 0.3846, 0.0556], ["O", 0.6611, 0.6845, 0.0907], ["O", 0.1567, 0.7386, 0.9883], ["O", 0.4791, 0.3358, 0.606], ["Ge", 0.5898, 0.253, 0.5803], ["Ge", 0.0672, 0.8017, 0.3928], ["Ge", 0.3489, 0.0783, 0.9326], ["Si", 0.1933, 0.785, 0.8666], ["O", 0.0212, 0.9338, 0.3536], ["O", 0.3636, 0.5007, 0.6371], ["O", 0.6128, 0.6551, 0.8801], ["O", 0.9567, 0.6179, 0.6871], ["O", 0.9813, 0.0441, 0.5597], ["O", 0.0095, 0.2448, 0.6198], ["O", 0.4961, 0.4421, 0.2797], ["Ge", 0.0256, 0.6488, 0.8084], ["Ge", 0.8137, 0.4288, 0.1704], ["O", 0.6895, 0.9756, 0.7702], ["O", 0.7617, 0.7725, 0.7823], ["Ge", 0.0258, 0.7733, 0.0382], ["O", 0.8722, 0.44, 0.0407], ["Si", 0.071, 0.1386, 0.5636], ["Si", 0.3843, 0.5438, 0.5129], ["O", 0.6831, 0.4352, 0.3861], ["O", 0.2089, 0.7966, 0.3726], ["O", 0.5134, 0.5372, 0.4762], ["O", 0.4803, 0.049, 0.2945]]}, "structure_after_r2scan": {"lattice_angstrom": [[12.764, -0.571, -0.244], [-0.571, 11.812, 0.024], [-0.244, 0.024, 12.154]], "sites_fractional": [["Si", 0.767, 0.3888, 0.4741], ["Ge", 0.5303, 0.9028, 0.3323], ["Ge", 0.9305, 0.2824, 0.7393], ["Ge", 0.2923, 0.6785, 0.1472], ["Si", 0.5974, 0.7312, 0.9719], ["O", 0.3399, 0.4384, 0.399], ["O", 0.705, 0.3334, 0.5779], ["O", 0.4769, 0.7565, 0.9716], ["Si", 0.7507, 0.8857, 0.8564], ["O", 0.8847, 0.5319, 0.2605], ["O", 0.835, 0.5028, 0.5179], ["O", 0.9945, 0.553, 0.9003], ["Ge", 0.1233, 0.0528, 0.0892], ["O", 0.6008, 0.1529, 0.689], ["O", 0.4, 0.2395, 0.3334], ["O", 0.601, 0.8452, 0.2293], ["O", 0.3977, 0.5882, 0.1351], ["O", 0.4365, 0.9755, 0.983], ["O", 0.261, 0.6816, 0.2834], ["Ge", 0.9267, 0.6813, 0.2517], ["O", 0.9889, 0.6984, 0.3855], ["Si", 0.7175, 0.6377, 0.8134], ["Ge", 0.071, 0.0855, 0.3382], ["Ge", 0.8456, 0.1998, 0.3188], ["O", 0.0044, 0.3011, 0.8631], ["O", 0.2026, 0.5654, 0.0897], ["O", 0.6279, 0.6313, 0.3121], ["O", 0.009, 0.0887, 0.8364], ["O", 0.0726, 0.1751, 0.0351], ["Ge", 0.4273, 0.3439, 0.9378], ["O", 0.1501, 0.0985, 0.6499], ["Si", 0.4056, 0.3606, 0.6774], ["Ge", 0.8413, 0.5295, 0.6584], ["O", 0.0289, 0.9396, 0.0469], ["O", 0.1181, 0.174, 0.4501], ["O", 0.6686, 0.8492, 0.9523], ["O", 0.6148, 0.9225, 0.4481], ["Si", 0.5881, 0.5136, 0.3629], ["O", 0.0433, 0.8368, 0.5607], ["Si", 0.3904, 0.8436, 0.9862], ["O", 0.8222, 0.1863, 0.7658], ["Ge", 0.7234, 0.0957, 0.7043], ["O", 0.3373, 0.8136, 0.1046], ["Ge", 0.2382, 0.1618, 0.7468], ["Si", 0.0667, 0.1945, 0.9032], ["O", 0.3045, 0.8255, 0.8845], ["O", 0.0344, 0.7656, 0.1947], ["O", 0.9645, 0.1536, 0.286], ["O", 0.3181, 0.4184, 0.9586], ["Si", 0.8942, 0.5566, 0.9775], ["Ge", 0.5139, 0.1701, 0.3161], ["O", 0.8575, 0.9438, 0.913], ["O", 0.461, 0.3717, 0.8017], ["O", 0.3279, 0.0724, 0.8025], ["O", 0.1412, 0.7061, 0.7887], ["O", 0.4139, 0.2047, 0.9819], ["Ge", 0.9388, 0.9176, 0.5782], ["O", 0.8253, 0.8844, 0.4921], ["O", 0.8111, 0.7563, 0.2421], ["O", 0.574, 0.244, 0.2046], ["O", 0.2439, 0.0334, 0.0319], ["O", 0.882, 0.4133, 0.7272], ["O", 0.7934, 0.5766, 0.8996], ["O", 0.1222, 0.9207, 0.8411], ["O", 0.7182, 0.5656, 0.6999], ["O", 0.9167, 0.6628, 0.0644], ["O", 0.7544, 0.0877, 0.5665], ["O", 0.2977, 0.2797, 0.6795], ["Ge", 0.3054, 0.4759, 0.0874], ["Si", 0.3795, 0.3672, 0.2999], ["Ge", 0.7424, 0.9909, 0.4591], ["O", 0.8411, 0.3005, 0.4239], ["O", 0.9162, 0.9122, 0.7157], ["O", 0.7611, 0.0761, 0.34], ["O", 0.585, 0.1799, 0.4413], ["O", 0.1885, 0.2162, 0.8648], ["O", 0.4157, 0.8249, 0.3713], ["Ge", 0.6766, 0.7298, 0.215], ["Si", 0.5755, 0.3728, 0.1595], ["Ge", 0.9812, 0.9394, 0.8466], ["Si", 0.3094, 0.7438, 0.3943], ["O", 0.968, 0.7793, 0.8928], ["O", 0.1553, 0.0835, 0.2278], ["O", 0.31, 0.3675, 0.1875], ["O", 0.3428, 0.646, 0.481], ["O", 0.8164, 0.2819, 0.2036], ["O", 0.686, 0.4473, 0.163], ["O", 0.5184, 0.3959, 0.0432], ["O", 0.6404, 0.6753, 0.0855], ["O", 0.1457, 0.7615, 0.0014], ["O", 0.4816, 0.3109, 0.5896], ["Ge", 0.5913, 0.2395, 0.5742], ["Ge", 0.0767, 0.8154, 0.4244], ["Ge", 0.3474, 0.0742, 0.9468], ["Si", 0.1781, 0.808, 0.8775], ["O", 0.0403, 0.9412, 0.3616], ["O", 0.3795, 0.4803, 0.619], ["O", 0.6061, 0.6403, 0.8724], ["O", 0.9358, 0.6439, 0.6858], ["O", 0.9659, 0.0606, 0.5406], ["O", 0.015, 0.2596, 0.6301], ["O", 0.5063, 0.4324, 0.2676], ["Ge", 0.0093, 0.6661, 0.8077], ["Ge", 0.8213, 0.4264, 0.1748], ["O", 0.6934, 0.9712, 0.7734], ["O", 0.7599, 0.7676, 0.7896], ["Ge", 0.0209, 0.784, 0.0497], ["O", 0.8728, 0.4398, 0.0451], ["Si", 0.0632, 0.1535, 0.57], ["Si", 0.3927, 0.5268, 0.4946], ["O", 0.6764, 0.4277, 0.3869], ["O", 0.2138, 0.8099, 0.4384], ["O", 0.517, 0.5344, 0.4649], ["O", 0.488, 0.0299, 0.2788]]}, "run_times": ["r²SCAN and HSE06 on the channel's crystal in our DFT code (8 atoms): 85 s on 16 vCPUs (Intel Xeon).", "melt, quench and vibrations of the glass with PET-MAD, 6 runs (114 atoms): 2,387 to 2,602 s each on 4 vCPUs (AMD EPYC).", "r²SCAN relaxation of the glass in our DFT code, 6 runs (114 atoms): 89 to 183 s each on 16 vCPUs (AMD EPYC).", "levels of the glass in our DFT code, once with HSE06 and twice with dielectric-dependent PBE0, 6 runs (114 atoms): 333 to 648 s each on 16 vCPUs (AMD EPYC, Intel Xeon).", "melt and quench of the insulator on the channel with PET-MAD, 10 runs (250 atoms): 552 to 1,402 s each on 16 vCPUs (AMD EPYC, Intel Xeon).", "r²SCAN relaxation of the stack in our DFT code, 10 runs (250 atoms): 183 to 665 s each on 16 vCPUs (AMD EPYC, Intel Xeon)."]}